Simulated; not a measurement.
{"formula": "BaNi2P4", "space_group": "Immm", "property": "electron–phonon coupling and superconductivity", "method": {"name": "Harmonic phonons and their coupling to the electrons by linear response in r²SCAN, without spin–orbit coupling, and then the isotropic Eliashberg equations, with an assumed μ* of 0.13, the conventional value (arXiv:cond-mat/9604124), which we take at the phonons' root mean square energy", "program": "dft", "known_error": "In our tests on 39 superconductors it gave 0.3 to 5.5 times the measured transition temperature, and typically 1.3 times, on 20 its λ was typically 1.5 times the value inferred from experiment, and a few metals that hardly superconduct, or don't, got transitions of up to 12 K."}, "notes": ["The mesh of phonons stands for a supercell 13 Å wide. The electrons' smearing of 0.4 eV, with which the phonons were calculated, can hide a weak charge-density wave. For the sums over the Fermi surface, the phonons and their coupling were interpolated onto a much denser mesh.", "A transition temperature of zero means that none was found down to 0.1 K."], "caution": "Some of these results are doubtful; see the notes after them.", "values": {"electron_phonon_coupling_lambda": 0.28, "lambda_by_the_element_that_moves": {"Ba": 0.03, "Ni": 0.08, "P": 0.17}, "three_lowest_branches_share_of_lambda_percent": 15, "most_strongly_coupled_share_of_the_zone_that_gives_half_of_lambda_percent": 39, "superconducting_temperature_K": 0.0, "superconducting_temperature_at_other_mu_star_K": {"0.10": 0, "0.16": 0}, "superconducting_temperature_anisotropic_K": 0.0, "sommerfeld_coefficient_with_phonon_enhancement_mJ_per_K2_per_mol_of_formula_units": 5.7, "states_of_both_spins_at_fermi_level_per_eV_per_atom": 0.27, "plasma_energy_eV": 3.5, "root_mean_square_fermi_speed_1e6_m_per_s": 0.55, "coupling_weighted_logarithmic_mean_phonon_energy_meV": 25, "coupling_weighted_root_mean_square_phonon_energy_meV": 33, "lambda_times_mean_square_phonon_energy_meV2": 310, "phonon_energy_below_which_half_of_lambda_lies_meV": 32, "highest_phonon_energy_meV": 57}, "structure": {"cell": {"a": 5.805, "b": 6.389, "c": 6.623}, "sites": [["Ba", "2a", 0, 0, 0], ["Ni", "4f", 0.2301, 0.5, 0], ["P", "4h", 0, 0.2495, 0.5], ["P", "4j", 0.5, 0, 0.239]], "relaxed_in": "r²SCAN", "starting_structure": "a calculated one from the Materials Project"}, "ground_state": {"method": "r²SCAN", "program": "dft", "energy_above_hull_meV_per_atom": 0, "magnetic_order": "none"}, "notes_on_the_results": {"notes": ["With an eighth of the points on the mesh for the Fermi surface, λ comes out 2% lower. The full mesh's density of states is within 3% of the converged one. The phonons' own mesh wasn't refined. At q = (0, 0.5, 0.5) and q = (0.5, 0, 0.5) in the reciprocal axes of the cell that is given, where a distortion would double the primitive cell, the phonons are merely interpolated, so an instability there could be missed."]}, "run_times": {"this_property": ["r²SCAN single point (7 atoms, 72 k-points): 5 s on 4 vCPUs (AMD EPYC).", "r²SCAN relaxation (7 atoms, 288 k-points, 4 steps): 13 s on 4 vCPUs (AMD EPYC).", "r²SCAN relaxation (7 atoms, 9×9×9 k-mesh, 3 steps): 8 s on 16 vCPUs (AMD EPYC).", "r²SCAN DFPT electron–phonon coupling with its ground state, Boltzmann resistivity and Eliashberg equations (7 atoms, 432 k-points, 16-point q-mesh, 3,456-point fine k- and q-mesh): 31 min on 60 vCPUs (Intel Xeon).", "Together these used 31 vCPU-hours."]}}